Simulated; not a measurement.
{"formula": "C6H6O7", "space_group": "P2_12_12_1", "property": "refractive index and optical absorption", "method": {"name": "r²SCAN+rVV10 by independent particles, moved to HSE06's gap, without excitons, local fields, phonons or spin–orbit coupling", "program": "dft", "known_error": "In our tests on three crystals of molecules or rare-gas atoms the refractive index was 6 to 9% too high, partly because their relaxed cells are denser than the measured ones."}, "notes": ["Local fields, which are strong in a molecule or a molecular ion, would lower the index most along its bonds, and can halve the birefringence, though they hardly changed a carbonate's.", "The onsets rest on HSE06's gap, which is too narrow in such crystals, and leave out excitons, which lower a real edge and so take back much of that error, or reverse it. In our two tests, that gap lay 0.3 and 0.4 eV above the measured edge of absorption.", "Coordinates of k are in the reciprocal axes of the conventional cell.", "The remaining notes are on the crystal's structure and ground state.", "In a crystal of molecules, the gap in r²SCAN+rVV10 was typically 35 to 45% narrower than by G₀W₀ in our tests."], "values": {"refractive_index_at_long_wavelengths": 1.6, "electronic_permittivity": 2.55, "refractive_index_at_589_nm": 1.61, "refractive_index_at_589_nm_by_polarisation": {"along a": 1.71, "along b": 1.56, "along c": 1.56}, "birefringence_at_long_wavelengths": 0.15, "birefringence_at_589_nm": 0.158, "abbe_number": 62, "onset_of_direct_absorption_at_1_per_μm_eV": 6.39, "onset_above_band_gap_eV": 0.13, "onset_of_direct_absorption_at_10_per_μm_eV": 6.88, "direct_absorption_at_589_nm_per_μm": 0, "efficiency_of_an_ideal_solar_cell_0.5_μm_thick_by_direct_absorption_percent": 0.0}, "structure": {"cell": {"a": 6.191, "b": 8.369, "c": 13.269}, "sites": [["C", "4a", 0.0412, 0.0059, 0.1917], ["C", "4a", 0.1094, 0.4756, 0.5292], ["C", "4a", 0.1394, 0.8536, 0.1525], ["C", "4a", 0.1731, 0.3839, 0.4347], ["C", "4a", 0.1822, 0.356, 0.8634], ["C", "4a", 0.1948, 0.4907, 0.3389], ["H", "4a", 0.0653, 0.0177, 0.2728], ["H", "4a", 0.0493, 0.624, 0.7849], ["H", "4a", 0.1219, 0.106, 0.155], ["H", "4a", 0.1819, 0.6864, 0.9476], ["H", "4a", 0.2319, 0.5806, 0.6428], ["H", "4a", 0.22, 0.1453, 0.9125], ["O", "4a", 0.0006, 0.7791, 0.09], ["O", "4a", 0.0127, 0.8497, 0.6413], ["O", "4a", 0.0798, 0.986, 0.9453], ["O", "4a", 0.1896, 0.7609, 0.3933], ["O", "4a", 0.1863, 0.2057, 0.6698], ["O", "4a", 0.1986, 0.5994, 0.7643], ["O", "4a", 0.2251, 0.4613, 0.0748]], "relaxed_in": "r²SCAN+rVV10", "starting_structure": "a measured one from the Crystallography Open Database"}, "ground_state": {"method": "r²SCAN+rVV10", "program": "dft", "energy_above_hull_meV_per_atom": 155, "magnetic_order": "none"}, "notes_on_the_results": {"notes": ["Every transition is moved up by 1.36 eV, which makes the least direct gap 6.28 eV, as in HSE06. That is also its band gap, to within 0.02 eV.", "The transition across r²SCAN+rVV10's least direct gap, at a point near k = (0.32, 0, 0), is forbidden or nearly so: its Kane energy 2|p|²/m is under 0.01 eV. The first transition at that point whose mean Kane energy is 1 eV or more lies 1.78 eV higher.", "The polarisations' onsets lie close together: their spread, from where one reaches 1 per μm to where all do, is 0.03 eV.", "Up to 13 eV, the mean ε₂, smoothed by 0.1 eV, has peaks of 3.2 at 8.3 eV and 1.7 at 10.0 eV.", "The remaining notes are on the crystal's structure and ground state.", "Its volume ends 6% smaller than in the measured structure from which it began. The calculation leaves out thermal and zero-point expansion."]}, "run_times": {"this_property": ["HSE06 single point with band energies (76 atoms, 8 k-points, bands at 6 k-points): 2.2 min on 16 vCPUs (Intel Xeon).", "r²SCAN+rVV10 single point with independent-particle optics (76 atoms, 36 k-points, 18-point k-mesh for the optics, 318 bands, k·p interpolation between the k-points): 71 s on 16 vCPUs (AMD EPYC).", "r²SCAN+rVV10 single point with independent-particle optics (76 atoms, 36 k-points, 1 k-point for the optics, 119 empty bands): 73 s on 16 vCPUs (Intel Xeon).", "Together these used 74 vCPU-minutes."]}}